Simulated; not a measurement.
{"formula": "ScMnRh2", "space_group": "P4/mmm", "property": "Bader charges", "method": {"name": "r²SCAN, with Bader's analysis of the density", "program": "our DFT code", "known_error": "In our tests on over 100 crystals, our DFT code's and VASP's mean charges of an element differed by 0.01 e in the median, and by about 0.3 e at most, in perchlorates, where our DFT code's match a calculation with all the electrons."}, "notes": ["A Bader charge is not an oxidation state: in a salt it's usually smaller, and in an alloy it also counts how the atoms share the space.", "Our own script averages the atoms' charges, and gives any maximum of the density on a bond between two like atoms of a non-metal or metalloid to those atoms.", "Electrons between the atoms, as in an electride, count as an atom's unless the density has a maximum there.", "The remaining notes are on the crystal's structure and ground state.", "A non-collinear magnetic order, of which none was calculated, may be lower.", "r²SCAN can give a metal moments that are too large, or that the real one lacks, and can choose the wrong order."], "caution": "The crystal's structure or ground state is in some doubt; see the notes after the results.", "values": {"mean_charges_e": {"Sc": 1.56, "Mn": 0.77, "Rh": -1.16}, "mean_basin_volumes_Å3": {"Sc": 9.8, "Mn": 11.2, "Rh": 20.1}}, "structure": {"cell": {"a": 3.147, "c": 6.172}, "sites": [["Sc", "1a", 0, 0, 0], ["Mn", "1b", 0, 0, 0.5], ["Rh", "2h", 0.5, 0.5, 0.2583]], "relaxed_in": "r²SCAN", "starting_structure": "a calculated one from the Alexandria database"}, "ground_state": {"method": "r²SCAN", "program": "our DFT code", "energy_above_hull_meV_per_atom": 43, "magnetic_order": "ferromagnetic", "kind_of_order_is_decided_in_this_method": false}, "notes_on_the_results": {"notes": ["The remaining notes are on the crystal's structure and ground state.", "The crystal lies 43 meV per atom above another structure of this formula, one from OQMD in space group P4/mmm too but with its atoms arranged differently.", "The magnetic order is undecided, since the lowest states are too close to rank with confidence."]}, "run_times": {"this_property": ["Our DFT code, r²SCAN single point with Bader charges (4 atoms, 3,456 k-points, spin-polarised): 68 s on 4 vCPUs (Intel Xeon)."]}}